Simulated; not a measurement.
{"formula": "LiI", "space_group": "Fm-3m", "property": "the electronic and static permittivities, Born charges and optical vibrations at Γ", "method": {"name": "the dielectric response, starting from the crystal as relaxed in r²SCAN+D3", "program": "our DFT code", "run_in": "r²SCAN+D3", "as_run": ["Our DFT code calculated the response to a field and the vibrations at Γ by perturbation theory in r²SCAN+D3, for the relaxed crystal."], "by_quantity": ["birefringence: r²SCAN+D3, of the electrons alone, at long wavelengths; in size", "refractive index: r²SCAN+D3, of the electrons alone, at long wavelengths"], "in_general": "Perturbation theory gives the electronic permittivity and, except in most magnets, the Born charges. Where it can't take the ground state's functional, another stands in. Harmonic vibrations give the ions' part. Against measurements, r²SCAN's electronic permittivity was typically 5% off (HSE06's 2%), at worst 31% high or 66% low, and the top frequency 3%. Across 120 crystals, r²SCAN's static permittivity was typically 4% off below 20, and 21% above. Our DFT code gives the electrons' response and force constants. A repeat uses VASP. Our own scripts take slopes where runs give only forces or Berry phases, impose symmetry and sum rules, find the modes, and apply Gonze and Lee's formulas."}, "notes": ["Our DFT code calculated the response to a field and the vibrations at Γ by perturbation theory in r²SCAN+D3, for the relaxed crystal."], "structure": {"cell": {"a": 5.95}, "sites": [["Li", "4a", 0, 0, 0], ["I", "4b", 0.5, 0.5, 0.5]], "relaxed_in": "r²SCAN+D3", "starting_structure": "a measured one from the Crystallography Open Database"}, "values": {"electronic_permittivity": 3.89, "static_permittivity": 15.1, "refractive_index": 1.973, "birefringence": 0, "lowest_optical_vibration_at_Γ_in_cm⁻¹": 146, "highest_vibration_at_Γ_without_the_longitudinal_shift_in_cm⁻¹": 146, "highest_vibration_at_Γ_with_the_longitudinal_shift_in_cm⁻¹": 287}, "notes_on_the_results": {"notes": ["Electronic permittivity ε∞, with the ions held: 3.89. Well below the gap and above the vibrations, the mean gives a refractive index of 1.973.", "Born charges in e, as means over directions: Li +1.29, I −1.29.", "Static permittivity, with the ions free and the cell held: 15.1. The ions' part comes from the vibration at 146 cm⁻¹, whose kinetic energy is 95% Li.", "Optical vibrations at Γ, without the longitudinal shift, in cm⁻¹: 146* (×3). Those marked * are infrared-active. With the field that a long polar wave brings, the highest frequency in any direction is 287 cm⁻¹."]}, "run_times": {"this_calculation": ["Our DFT code, r²SCAN+D3 DFPT Γ-point phonons, permittivity and Born charges with their ground state (2 atoms, 6×6×6 k-mesh, 6×6×6 k-mesh for the field's response in a reduced basis): 26 s on 4 vCPUs (Intel Xeon)."]}}